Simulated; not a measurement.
{"formula": "K2Cu3As4O12", "space_group": "C2/m", "property": "band gap and magnetic moments under pressure", "method": {"name": "r²SCAN, from cells of slightly less and more volume with the shape and atoms relaxed, at 0 K", "program": "dft", "known_error": "In our tests of r²SCAN on nine mostly stiff crystals without moments, the gap's dE/d ln V was on average 1.0 eV from the measured one and its dE/dP 7 meV per GPa, though a soft crystal's error per GPa can be many times that, and those tests say nothing of a magnet's slopes."}, "notes": ["The remaining notes are on the crystal's structure and ground state.", "r²SCAN can choose the wrong magnetic order, or give one to a crystal that really has none."], "caution": "Some of these results are doubtful; see the notes after them.", "structure": {"cell": {"a": 10.397, "b": 5.38, "c": 11.302, "beta": 111.16}, "sites": [["K", "4i", 0.3605, 0, 0.5758], ["Cu", "2a", 0, 0, 0], ["Cu", "4i", 0.2357, 0, 0.2411], ["As", "4i", 0.0811, 0, 0.6915], ["As", "4i", 0.3273, 0, 0.9559], ["O", "4i", 0.0896, 0, 0.358], ["O", "4i", 0.1433, 0, 0.8583], ["O", "8j", 0.1217, 0.2443, 0.1164], ["O", "8j", 0.1455, 0.2551, 0.6457]], "relaxed_in": "r²SCAN", "starting_structure": "a measured one from the Crystallography Open Database"}, "values": {"gap_slope_with_pressure_meV_per_GPa": -3.3, "gap_slope_with_log_volume_eV": 0.13, "least_direct_gap_slope_with_log_volume_eV": 0.12, "log_moment_slope_with_log_volume": -0.03, "hydrostatic_bulk_modulus_GPa": 39.3}, "ground_state": {"method": "r²SCAN", "program": "dft", "energy_above_hull_meV_per_atom": 0, "band_gap_eV": 1.47, "magnetic_order": "antiferromagnetic"}, "notes_on_the_results": {"notes": ["With 2% less and more volume (steps of 0.02 in ln V), and the shape and atoms relaxed, in the same magnetic order, the pressure changes by +0.84 and −0.73 GPa, which is a bulk modulus of 39.3 GPa. Each 1% of volume changes a by 0.29%, b by 0.03% and c by 0.70%, and the angles too.", "The r²SCAN gap changes by −3 meV when squeezed and by +2 meV when stretched, so dE/d ln V is 0.13 eV and dE/dP is −3.3 meV per GPa.", "The least direct gap changes by −3 meV when squeezed and by +2 meV when stretched, so its dE/d ln V is 0.12 eV and its dE/dP is −3.0 meV per GPa.", "The integral of the spin density's size, which is 0.14 μB per atom, changes by +0.06% when squeezed and by −0.07% when stretched, so d ln m/d ln V is −0.03.", "A slope of under 1 eV in the volume is within the method's error, so even its sign is unsure.", "The remaining notes are on the crystal's structure and ground state.", "Without a U, the gap in r²SCAN of a compound with moments on an open d shell can be several times too narrow."]}, "run_times": {"this_property": ["r²SCAN relaxation in a fixed cell, 11 runs (42 atoms, 72 k-points, spin-polarised): from 63 s (2 steps) to 2.5 min (7 steps) on 16 vCPUs (AMD EPYC), summing to 20 min.", "r²SCAN single point with band energies, 3 runs (42 atoms, 72 k-points, bands at 51 k-points, spin-polarised): 57 to 80 s each on 16 vCPUs (AMD EPYC), summing to 3.4 min.", "Together these used 6.1 vCPU-hours."]}}